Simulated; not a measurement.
{"molecule": "AsH(NMe2)", "what": "The cross section and rate for the ionisation of (dimethylamido)hydridoarsenic by electrons, with its polarisability, in the gas", "formula": "C2H7AsN", "ligands": {"NMe2": "dimethylamido"}, "about": "Each species is calculated as one molecule in vacuum, in its lowest form found. Molecules are chosen to fill series, and some have never been made.", "series": ["The ions of MH(NMe2), in the gas", "The ions of AsHX, in the gas", "The ions of AsHₙ(NMe2), in the gas", "The ions of AsH₂₋ₙ(NMe2)ₙ, in the gas"], "method": {"structure": "The lowest form found of the neutral, a doublet, from starts that the learned potential OrbMol-v2 proposed. It was relaxed in ωB97X-D3(BJ), in PySCF.", "cross_section": "The binary-encounter-Bethe (BEB) model of Kim and Rudd (Phys. Rev. A 50, 3954), a formula with no fitted constant, on the binding and kinetic energies of Hartree–Fock orbitals from PySCF 2.15.1. Those are in def2-TZVP. The level with the largest share (96%) of the orbital that ωB97X-D3(BJ)'s ion lacks is moved to ωB97M-V's vertical ionisation energy, as is any that lies above that, and the others keep Hartree–Fock's energies, which are often too deep. The rates depend strongly on those levels, so they're rougher than the peak. It's the total over all the ions that a collision gives, but leaves out excitation followed by autoionisation. Orbitals of like energies are listed together. Atoms beyond Ne have that basis uncontracted, and SBKJC core potentials, after Huo and Kim (Chem. Phys. Lett. 319, 576). Ionisation from those cores is left out.", "on_G₀W₀'s_levels": "The same sum, on ωB97X-D3(BJ)'s orbitals in that basis, with their binding energies from PySCF's G₀W₀ (density-fitted, by analytic continuation), and with no level moved. Each estimates a band of the photoelectron spectrum, without spin–orbit coupling, though beyond about 20 eV a real band often breaks up into satellites. Levels that DFT puts deeper than 40 eV only keep DFT's energies, and are marked so. A level's make-up is Löwdin's, in the free atoms' orbitals. Each spin has levels of its own, which only roughly stand for the ion's multiplets.", "dipole_and_polarisability": "ωB97M-V without its VV10 term, in PySCF, with all electrons in x2c-TZVPPall and diffuse functions. The polarisability is the electronic part alone, from the dipole in small static fields."}, "checks_against_measurements": ["On 13 measured peak cross sections of main-group molecules (etchants, CO2 and halides of Si, Ga, Ge and Sn), BEB on Hartree–Fock's levels is off by a mean of 1.54 Å² (20.6%), and it misses the limits that were set beforehand (20% in values, 50% in their differences, and 85% of those with the right sign). Its mean signed error is -9.8%, and its largest is 3.71 Å². Its differences between related molecules are 38% off, and 10 of the 11 that are clearly not zero have the right sign. On those 13, BEB on G₀W₀'s levels is off by 22.7%, and misses the limits too. On 7 more (alcohols, oxides of nitrogen and C2H2), which are too few to judge, the two are off by 12.5% and 20.6%, or 16.1% and 19.5% with a rough value for SiMe4.", "The rates, and the cross sections away from the peak, aren't checked.", "On 240 measured photoelectron bands up to 20 eV, of 50 small closed-shell molecules with no metal (matched in order), G₀W₀ is off by a mean of 0.24 eV (1.6%) and at most 1.0 eV, which passes the limit of 3% that was set beforehand. On 58 measured first bands of closed shells, many with heavy atoms, G₀W₀ is off by a mean of 0.15 eV (1.3%) and at most 0.5 eV, which passes the limit of 3% that was set beforehand. Radicals' aren't checked.", "On 16 measured polarisabilities (of hydrides, halides, three metallocenes and OsO4), ωB97M-V is off by a mean of 0.31 Å³ (3.6%), which passes the limit of 6% that was set beforehand, as do its trends. It had no case like this one, so this counts as unchecked."], "vertical_ionisation_energy_eV": {"ωB97M-V": 6.95, "PBE0-D3(BJ)": 6.97, "r²SCAN-D4": 6.94, "B2GP-PLYP-D3(BJ)": 6.8, "CCSD(T)": 6.78}, "Hartree–Fock_orbitals_[binding_eV,kinetic_eV,electrons]": [[7.8, 25.2, 1, "moved to the ionisation energy"], [9.4, 35.2, 1], [10.6, 18.8, 1], [11.0, 22.1, 1], [11.4, 28.5, 1], [13.3, 31.2, 2], [14.2, 33.7, 2], [14.9, 27.6, 2], [16.3, 26.0, 1], [16.7, 29.8, 3], [16.9, 25.9, 1], [17.3, 27.7, 1], [20.0, 25.1, 1], [21.0, 26.5, 1], [23.7, 31.8, 1], [24.2, 28.1, 1], [26.1, 37.1, 2], [32.8, 45.9, 2], [306.2, 435.9, 4], [423.3, 601.9, 2]], "BEB_cross_section_Å²": {"8 eV": 0.195, "10 eV": 0.598, "12 eV": 1.25, "15 eV": 2.51, "20 eV": 5.04, "30 eV": 8.75, "50 eV": 11.6, "70 eV": 12.1, "100 eV": 11.6, "200 eV": 8.95, "500 eV": 5.15, "1000 eV": 3.09}, "its_peak": {"eV": 68, "Å²": 12.1}, "BEB_rate_coefficient_for_Maxwellian_electrons_m³_per_s": {"kT = 2 eV": {"value": 7.7e-16, "with_the_methods'_highest_and_lowest_ionisation_energies": [7.6e-16, 8.4e-16]}, "kT = 3 eV": {"value": 4.2e-15, "with_the_methods'_highest_and_lowest_ionisation_energies": [4.1e-15, 4.4e-15]}, "kT = 5 eV": {"value": 2.1e-14, "with_the_methods'_highest_and_lowest_ionisation_energies": [2.1e-14, 2.1e-14]}, "kT = 10 eV": {"value": 9.3e-14, "with_the_methods'_highest_and_lowest_ionisation_energies": [9.3e-14, 9.4e-14]}}, "on_G₀W₀'s_levels": {"G₀W₀_levels_[binding_eV,kinetic_eV,electrons,make-up]": [[7.1, 26.3, 1, "68% As 4p, 25% N 2p"], [9.0, 34.2, 1, "56% N 2p, 22% As 4p"], [10.1, 29.9, 1, "38% N 2p, 35% As 4p"], [10.3, 19.4, 1, "53% As 4p"], [10.7, 21.6, 1, "48% As 4p, 20% H 1s"], [12.6, 32.0, 2, "30% H 1s, 27% N 2p"], [13.6, 33.9, 2, "53% C 2p, 32% H 1s"], [14.2, 28.2, 2, "59% C 2p, 38% H 1s"], [15.5, 27.9, 2, "44% C 2p, 24% H 1s"], [15.8, 28.5, 3, "48% C 2p, 23% H 1s"], [15.8, 31.5, 1, "42% C 2p, 24% N 2p"], [18.4, 28.1, 1, "28% H 1s, 26% As 4s"], [18.9, 29.4, 1, "29% H 1s, 26% As 4s"], [21.2, 29.6, 1, "22% H 1s, 22% As 4s"], [21.3, 27.2, 1, "28% As 4s, 20% H 1s"], [23.3, 38.3, 2, "47% C 2s, 31% H 1s"], [28.1, 46.6, 2, "46% N 2s, 24% C 2s"], [280.3, 435.5, 4, "99% C 1s", "DFT's"], [392.5, 601.4, 2, "100% N 1s", "DFT's"]], "BEB_cross_section_Å²": {"8 eV": 0.164, "10 eV": 0.588, "12 eV": 1.39, "15 eV": 2.87, "20 eV": 5.78, "30 eV": 9.84, "50 eV": 12.8, "70 eV": 13.2, "100 eV": 12.6, "200 eV": 9.68, "500 eV": 5.54, "1000 eV": 3.32}, "its_peak": {"eV": 66, "Å²": 13.2}, "BEB_rate_coefficient_for_Maxwellian_electrons_m³_per_s": {"kT = 2 eV": 8.1e-16, "kT = 3 eV": 4.6e-15, "kT = 5 eV": 2.3e-14, "kT = 10 eV": 1e-13}, "agreement": "Its first level, at 7.05 eV, is 2% above ωB97M-V's vertical ionisation energy. Its peak is 10% above that on Hartree–Fock's levels, and its rate at kT = 3 eV is 10% above theirs."}, "in_ωB97M-V": {"dipole_moment_D": 1.51, "mean_polarisability_Å³": 10.8}, "atoms_in_ωB97X-D3(BJ)_Å": "As 0.000 0.000 0.000; H -0.386 1.352 -0.582; C 2.175 -1.442 -1.022; N 1.325 -0.286 -1.213; C 1.889 0.735 -2.067; H 3.131 -1.172 -0.553; H 1.677 -2.176 -0.386; H 2.392 -1.918 -1.986; H 1.158 1.523 -2.247; H 2.173 0.300 -3.033; H 2.787 1.188 -1.624", "run_times": ["ωB97X-D3(BJ) relaxations of a neutral species, with its vibrations, and its single points in four functionals and with spin–orbit coupling, and its ions at that structure, its Hartree–Fock orbitals and its dipole in small fields, in PySCF (11 atoms): 995 s on 4 vCPUs (AMD EPYC).", "ωB97X-D3(BJ) single points of a neutral and its cation, with the neutral's Hartree–Fock orbitals and G0W0 levels, in PySCF (11 atoms): 65 s on 4 vCPUs (AMD EPYC)."]}